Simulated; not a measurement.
{"formula": "CH10AlFN2O6P2", "space_group": "Cmcm", "property": "point defect", "of": {"defect": "Si on N's site"}, "method": {"name": "r²SCAN+rVV10 supercell at one k-point, searched from several starting structures in PBEsol, corrected for its size, and set against HSE06's band edges", "program": "VASP 6.6.1, with our DFT code for the band edges and the permittivity, and pydefect 0.10.1 for the correction", "known_error": "Twenty-four acceptors' levels were 0.26 eV from measured ones on average, and mostly too deep; formation energies were 0.5 eV off for Schottky and Frenkel pairs, nearly all in halides, and a like calculation of neutral oxygen vacancies was 0.8 eV off."}, "notes": ["Charges from +3 to −1 were calculated, in a supercell of 92 atoms whose images lie 9.1 Å apart. There, at one mean-value k-point, away from Γ, VASP relaxed 14 defect structures with PBEsol, and then, with r²SCAN+rVV10, the best at each charge that the defect held. A relaxation stops, often at its first step in the second functional, once it is predicted to gain under 4 meV more in the first or 8 meV in the second, and that gain is counted. One that runs out of steps may have up to 50 meV left. The size correction (after Kumagai and Oba) uses a static permittivity of 4.6 to 5.6 by axis.", "Only the nearest neighbours are listed, so longer bonds may be left out.", "The remaining notes are on the crystal's structure and ground state.", "The gap in r²SCAN+rVV10 is typically 20 to 30% too narrow, by our tests."], "caution": "Some of these results are doubtful; see the notes after them.", "values": {"stable_charges": null, "transition_levels": null, "formation_energy_with_fermi_level_at_valence_band_top_eV": null, "formation_energy_with_fermi_level_in_mid_gap_eV": null}, "structure": {"cell": {"a": 16.613, "b": 7.374, "c": 7}, "sites": [["N", "8g", 0.1782, 0.238, 0.25], ["H", "8f", 0, 0.5167, 0.6261], ["H", "8g", 0.1764, 0.3792, 0.25], ["H", "8g", 0.2373, 0.1919, 0.25], ["H", "16h", 0.1477, 0.1944, 0.1301], ["Al", "4a", 0, 0, 0], ["C", "4c", 0, 0.5726, 0.25], ["P", "8g", 0.0885, 0.7166, 0.25], ["O", "8g", 0.1652, 0.6086, 0.25], ["O", "16h", 0.0807, 0.1639, 0.5701], ["F", "4c", 0, 0.0935, 0.25]], "relaxed_in": "r²SCAN+rVV10", "starting_structure": "a measured one from the Crystallography Open Database"}, "ground_state": {"method": "r²SCAN+rVV10", "program": "our DFT code", "energy_above_hull_meV_per_atom": 0, "magnetic_order": "none"}, "notes_on_the_results": {"notes": ["The band edges are HSE06's, by our DFT code, 7.3 eV apart. Aligned by the mean electrostatic potential, HSE06's valence-band top lies 0.71 eV below r²SCAN+rVV10's, and its conduction-band bottom 0.45 eV above r²SCAN+rVV10's, whose gap is 6.17 eV with the supercell's settings. Unless it is said below, a deep level stays put while those edges move, so its depth changes by that edge's shift.", "The defect's levels aren't settled, since at a charge of +3 and +1 a run didn't finish or didn't settle.", "The study goes on without counting those runs of the defect, so none of the numbers below is settled. As the Fermi level rises through the gap, the defect's charge goes from +3 to +1, then −1. (+3/+1) lies 1.55 eV above the valence-band top and 5.78 eV below the conduction-band bottom. It takes more than one electron at once (negative U), and there the charge +2 lies 0.62 eV higher. (+1/−1) lies 3.70 eV above the valence-band top and 3.64 eV below the conduction-band bottom. It takes more than one electron at once (negative U), and there the charge 0 lies 1.08 eV higher. A missing state could only deepen the acceptor level.", "At a charge of −1, it has 4 H at 1.47 Å, where N had 4 H at 1.04 Å, and lies 0.3 Å off the site, and 3 H atoms have moved 1.5 to 1.8 Å off their sites. At a charge of +1, it has 3 H at 1.47 Å and 1 O at 1.75 Å, where N had 4 H at 1.04 Å (of which 1 H is now 3.43 Å away), and lies 1.3 Å off the site, and 3 H atoms have moved 1.6 to 2.1 Å off their sites. At a charge of +3, it has 1 H at 1.51 Å and 2 O at 1.74 to 1.81 Å, where N had 4 H at 1.04 Å (of which 3 H are now 1.93 to 3.57 Å away), and lies 1.3 Å off the site, and one H atom has moved 2.1 Å away from the defect's site.", "Formation energy, not settled: 5.20 eV with the Fermi level in mid-gap (−1.58 eV at the valence-band top and 1.59 eV at the conduction-band bottom), with chemical potentials, counted from the elements at 0 K, of −2.68 eV for Si and −1.03 eV for N, in equilibrium with elemental C, N₂ gas at 1000 K and 1 bar, elemental P, solid AlF₃ from the Materials Project, solid AlPO₄ from the Materials Project, solid AlP₃O₉ from the Materials Project and solid Si₅O(PO₄)₆ from the Materials Project. By these energies the crystal can't form from F₂, H₂, N₂ and O₂ at 1000 K and 1 bar (−1.09 eV for F, −0.71 eV for H, −1.03 eV for N and −1.10 eV for O), so the growth that needs the least of those gases is taken, whether or not it is the best. Where the energy is below zero, the defect would form until it had moved the Fermi level.", "At a charge of +3 and +1 at least one starting structure didn't settle, or rearranged the whole cell, and is left out."]}, "run_times": {"this_property": ["Our DFT code, r²SCAN single point (46 atoms, 24 k-points): 11 s on 4 vCPUs (AMD EPYC).", "Our DFT code, r²SCAN single point (46 atoms, 90 k-points): 11 s on 16 vCPUs (AMD EPYC).", "Our DFT code, r²SCAN single point with band energies, 2 runs (46 atoms, 24 k-points): 8 s (bands at 18 k-points) and 11 s (bands at 33 k-points) on 16 vCPUs (AMD EPYC).", "Our DFT code, HSE06 single point with band energies (46 atoms, 3×3×3 k-mesh, bands at 2 k-points): 2.1 min on 16 vCPUs (AMD EPYC).", "Our DFT code, r²SCAN single point with band energies (46 atoms, 48 k-points, bands at 4 k-points): 8 s on 16 vCPUs (AMD EPYC).", "Our DFT code, r²SCAN DFPT Γ-point phonons, permittivity and Born charges with their ground state (46 atoms, 24 k-points, further k-points of its own for the field's response): 65 s on 16 vCPUs (AMD EPYC).", "pydefect, finite-size charge corrections, 24 runs: 2 to 3 s each on 4 vCPUs, summing to 57 s.", "Its runs, timed or not, include those on the perfect crystal, and any on an element, but not those behind its hull of competing phases."]}}